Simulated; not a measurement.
{"series": "Ru adatoms at a B step (with a triangular microfacet) of metals' close-packed faces", "what_changes": "the substrate's metal", "about": "These values are gathered from the members' own records, and the series may have further members that aren't given here. A pair of members is compared in the methods that have both. The methods disagree on it if two put it in opposite orders, each by more than any stated margin, and it's otherwise too close to tell if one is within that margin. Signs are counted likewise. A percentage is null where the mean size is within the margin. Agreement between methods doesn't show that they're right.", "quantities": [{"quantity": "energy at the step's foot, from the terrace, in eV", "methods_and_checks": ["Plane-wave PAW in the DFT code. Sites and paths were searched on a learned potential that was corrected to each member's first method, and were converged in every semilocal one, while any hybrid's values are single points. The steps lie only four to six rows apart, and wider terraces weren't tried. That, the slab's thinness and its k-mesh can each move a small value by a large part of itself. It is negative where the step's foot binds the adatom more strongly than the terrace does. It wasn't checked against measurements."], "members": [{"member": "Mg(0001)", "note": "Its own record lists a doubt, and the adatom is only metastable on the surface.", "r²SCAN+rVV10": -1.235, "PBEsol": -1.502, "RPBE": -1.216}, {"member": "Ti(0001)", "note": "Its own record lists a doubt.", "PBEsol": -0.705, "RPBE": -0.559}, {"member": "Co(0001)", "RPBE": -0.705, "r²SCAN+rVV10": -0.849}, {"member": "fcc Co(111)", "RPBE": -0.617, "r²SCAN+rVV10": -0.765}, {"member": "Ni(111)", "note": "Its own record lists a doubt, and the adatom is only metastable on the surface.", "RPBE": -0.903, "r²SCAN+rVV10": -1.055}, {"member": "Cu(111)", "note": "Its own record lists a doubt, and the adatom is only metastable on the surface.", "r²SCAN+rVV10": -0.998, "PBEsol": -1.139, "RPBE": -0.868}, {"member": "Ru(0001)", "note": "Its own record lists a doubt.", "PBEsol": -0.71, "r²SCAN+rVV10": -0.683, "RPBE": -0.489}, {"member": "Rh(111)", "note": "Its own record lists a doubt, and the adatom is only metastable on the surface.", "PBEsol": -1.095, "r²SCAN+rVV10": -0.989, "RPBE": -0.823}, {"member": "Pd(111)", "note": "Its own record lists a doubt, and the adatom is only metastable on the surface.", "PBEsol": -1.19, "r²SCAN+rVV10": -1.086, "RPBE": -0.894}, {"member": "Ag(111)", "note": "Its own record lists a doubt, and the adatom is only metastable on the surface.", "r²SCAN+rVV10": -0.873, "PBEsol": -1.021, "RPBE": -0.711}, {"member": "Hf(0001)", "note": "Its own record lists a doubt, and the adatom is only metastable on the surface.", "PBEsol": -0.911, "r²SCAN+rVV10": -1.007, "RPBE": -0.747}, {"member": "Re(0001)", "r²SCAN+rVV10": -0.73, "PBEsol": -0.769, "RPBE": -0.549}, {"member": "Os(0001)", "note": "Its own record lists a doubt.", "r²SCAN+rVV10": -0.73, "PBEsol": -0.735, "RPBE": -0.51}, {"member": "Ir(111)", "note": "Its own record lists a doubt.", "r²SCAN+rVV10": -1.041, "PBEsol": -1.08, "RPBE": -0.82}, {"member": "Pt(111)", "note": "Its own record lists a doubt.", "PBEsol": -1.071, "r²SCAN+rVV10": -1.024, "RPBE": -0.779}, {"member": "Au(111)", "note": "Its own record lists a doubt, and the adatom is only metastable on the surface.", "r²SCAN+rVV10": -1.019, "PBEsol": -1.105, "RPBE": -0.774}], "agreement": {"margin": 0.02, "r²SCAN+rVV10 against RPBE": {"on_each_member's_sign": {"agree": 15, "disagree": 0}, "on_each_pair's_order": {"agree": 88, "disagree": 5, "too_close_to_tell": 12}, "mean_difference": -0.179, "mean_absolute_difference_as_percent_of_the_mean_size": 23.5, "mean_absolute_difference_in_changes_between_members_as_percent_of_their_mean_size": 32.2}, "PBEsol against RPBE": {"on_each_member's_sign": {"agree": 13, "disagree": 0}, "on_each_pair's_order": {"agree": 69, "disagree": 3, "too_close_to_tell": 6}, "mean_difference": -0.253, "mean_absolute_difference_as_percent_of_the_mean_size": 33.8, "mean_absolute_difference_in_changes_between_members_as_percent_of_their_mean_size": 29.0}}}, {"quantity": "adsorption energy at the step's foot, in eV", "methods_and_checks": ["Plane-wave PAW in the DFT code. Sites and paths were searched on a learned potential that was corrected to each member's first method, and were converged in every semilocal one, while any hybrid's values are single points. The steps lie only four to six rows apart, and wider terraces weren't tried. That, the slab's thinness and its k-mesh can each move a small value by a large part of itself. An adsorption energy is from the clean slab and the free atom, and is negative where the atom binds. Against 26 measured adsorption energies of metal atoms, nearly all on metals, r²SCAN+rVV10's median error is 26% (0.53 eV; always guessing the measured median gives 15%), and it binds too strongly in 21. That misses our mark of 10%."], "members": [{"member": "Mg(0001)", "note": "Its own record lists a doubt, and the adatom is only metastable on the surface.", "r²SCAN+rVV10": -4.417, "PBEsol": -5.557, "RPBE": -4.21}, {"member": "Ti(0001)", "note": "Its own record lists a doubt.", "PBEsol": -8.605, "r²SCAN+rVV10": -7.485, "RPBE": -6.894}, {"member": "Co(0001)", "RPBE": -4.93, "r²SCAN+rVV10": -5.829}, {"member": "fcc Co(111)", "RPBE": -4.898, "r²SCAN+rVV10": -5.946}, {"member": "Ni(111)", "note": "Its own record lists a doubt, and the adatom is only metastable on the surface.", "RPBE": -4.794, "r²SCAN+rVV10": -5.538}, {"member": "Cu(111)", "note": "Its own record lists a doubt, and the adatom is only metastable on the surface.", "r²SCAN+rVV10": -4.461, "PBEsol": -5.114, "RPBE": -3.663}, {"member": "Ru(0001)", "note": "Its own record lists a doubt.", "PBEsol": -6.88, "r²SCAN+rVV10": -5.861, "RPBE": -5.205}, {"member": "Rh(111)", "note": "Its own record lists a doubt, and the adatom is only metastable on the surface.", "PBEsol": -6.439, "r²SCAN+rVV10": -5.629, "RPBE": -4.801}, {"member": "Pd(111)", "note": "Its own record lists a doubt, and the adatom is only metastable on the surface.", "PBEsol": -5.867, "r²SCAN+rVV10": -5.242, "RPBE": -4.328}, {"member": "Ag(111)", "note": "Its own record lists a doubt, and the adatom is only metastable on the surface.", "r²SCAN+rVV10": -3.587, "PBEsol": -4.148, "RPBE": -2.76}, {"member": "Hf(0001)", "note": "Its own record lists a doubt, and the adatom is only metastable on the surface.", "PBEsol": -8.417, "r²SCAN+rVV10": -7.477, "RPBE": -6.894}, {"member": "Re(0001)", "r²SCAN+rVV10": -6.378, "PBEsol": -7.439, "RPBE": -5.791}, {"member": "Os(0001)", "note": "Its own record lists a doubt.", "r²SCAN+rVV10": -6.149, "PBEsol": -7.107, "RPBE": -5.461}, {"member": "Ir(111)", "note": "Its own record lists a doubt.", "r²SCAN+rVV10": -6.04, "PBEsol": -6.813, "RPBE": -5.176}, {"member": "Pt(111)", "note": "Its own record lists a doubt.", "PBEsol": -6.164, "r²SCAN+rVV10": -5.619, "RPBE": -4.621}, {"member": "Au(111)", "note": "Its own record lists a doubt, and the adatom is only metastable on the surface.", "r²SCAN+rVV10": -4.242, "PBEsol": -4.777, "RPBE": -3.322}], "agreement": {"margin": 0.02, "all methods": {"on_each_member's_sign": {"agree": 16, "disagree": 0}, "on_each_pair's_order": {"agree": 112, "disagree": 5, "too_close_to_tell": 3}}, "RPBE against r²SCAN+rVV10": {"on_each_member's_sign": {"agree": 16, "disagree": 0}, "on_each_pair's_order": {"agree": 112, "disagree": 5, "too_close_to_tell": 3}, "mean_difference": 0.759, "mean_absolute_difference_as_percent_of_the_mean_size": 13.5, "mean_absolute_difference_in_changes_between_members_as_percent_of_their_mean_size": 18.8}, "PBEsol against r²SCAN+rVV10": {"on_each_member's_sign": {"agree": 13, "disagree": 0}, "on_each_pair's_order": {"agree": 74, "disagree": 2, "too_close_to_tell": 2}, "mean_difference": -0.826, "mean_absolute_difference_as_percent_of_the_mean_size": 14.8, "mean_absolute_difference_in_changes_between_members_as_percent_of_their_mean_size": 19.3}}}, {"quantity": "barrier for hopping along the step's foot, in eV", "methods_and_checks": ["Plane-wave PAW in the DFT code. Sites and paths were searched on a learned potential that was corrected to each member's first method, and were converged in every semilocal one, while any hybrid's values are single points. The steps lie only four to six rows apart, and wider terraces weren't tried. That, the slab's thinness and its k-mesh can each move a small value by a large part of itself. A barrier for hopping is the highest saddle on the lowest route that was found from the adatom's lowest site to a copy of it, less that site's energy. Against 5 measured barriers along steps, r²SCAN+rVV10's median error is 35% (0.27 eV), and against 10 measured Ehrlich–Schwoebel barriers it is 0.15 eV (120% of their mean size), with 0.68 eV the worst. PBEsol's are 39% and 136%, and RPBE's 30% and 98%. Always guessing the median measured value would err by 18% and 0.05 eV (44%), so both miss our marks. It was noticed afterwards that one measured descent probably counts from a trap at the step's brink. Counted so, r²SCAN+rVV10's median error falls to 0.10 eV (85%), which still misses. Real steps have kinks, at which descent can be easier."], "members": [{"member": "Ti(0001)", "note": "Its own record lists a doubt.", "PBEsol": 0.264, "r²SCAN+rVV10": 0.259, "RPBE": 0.163}, {"member": "Co(0001)", "RPBE": 0.332, "r²SCAN+rVV10": 0.352}, {"member": "fcc Co(111)", "RPBE": 0.273, "r²SCAN+rVV10": 0.411}, {"member": "Ni(111)", "note": "Its own record lists a doubt, and the adatom is only metastable on the surface.", "RPBE": 0.44, "r²SCAN+rVV10": 0.486}, {"member": "Cu(111)", "note": "Its own record lists a doubt, and the adatom is only metastable on the surface.", "r²SCAN+rVV10": 0.481, "PBEsol": 0.455, "RPBE": 0.412}, {"member": "Ru(0001)", "note": "Its own record lists a doubt.", "PBEsol": 0.675, "r²SCAN+rVV10": 0.653, "RPBE": 0.581}, {"member": "Rh(111)", "note": "Its own record lists a doubt, and the adatom is only metastable on the surface.", "PBEsol": 0.642, "r²SCAN+rVV10": 0.686, "RPBE": 0.573}, {"member": "Pd(111)", "note": "Its own record lists a doubt, and the adatom is only metastable on the surface.", "PBEsol": 0.591, "r²SCAN+rVV10": 0.57, "RPBE": 0.48}, {"member": "Ag(111)", "note": "Its own record lists a doubt, and the adatom is only metastable on the surface.", "r²SCAN+rVV10": 0.466, "PBEsol": 0.5, "RPBE": 0.399}, {"member": "Hf(0001)", "note": "Its own record lists a doubt, and the adatom is only metastable on the surface.", "PBEsol": 0.073, "r²SCAN+rVV10": 0.153, "RPBE": 0.119}, {"member": "Re(0001)", "r²SCAN+rVV10": 0.471, "PBEsol": 0.585, "RPBE": 0.486}, {"member": "Os(0001)", "note": "Its own record lists a doubt.", "r²SCAN+rVV10": 0.701, "PBEsol": 0.706, "RPBE": 0.613}, {"member": "Ir(111)", "note": "Its own record lists a doubt.", "r²SCAN+rVV10": 0.835, "PBEsol": 0.767, "RPBE": 0.673}, {"member": "Pt(111)", "note": "Its own record lists a doubt.", "PBEsol": 0.683, "r²SCAN+rVV10": 0.685, "RPBE": 0.553}, {"member": "Au(111)", "note": "Its own record lists a doubt, and the adatom is only metastable on the surface.", "r²SCAN+rVV10": 0.58, "PBEsol": 0.638, "RPBE": 0.507}], "agreement": {"margin": 0.02, "RPBE against r²SCAN+rVV10": {"on_each_member's_sign": {"agree": 15, "disagree": 0}, "on_each_pair's_order": {"agree": 91, "disagree": 2, "too_close_to_tell": 12}, "mean_difference": -0.079, "mean_absolute_difference_as_percent_of_the_mean_size": 15.6, "mean_absolute_difference_in_changes_between_members_as_percent_of_their_mean_size": 25.8}, "PBEsol against r²SCAN+rVV10": {"on_each_member's_sign": {"agree": 12, "disagree": 0}, "on_each_pair's_order": {"agree": 55, "disagree": 1, "too_close_to_tell": 10}, "mean_difference": 0.00325, "mean_absolute_difference_as_percent_of_the_mean_size": 7.3, "mean_absolute_difference_in_changes_between_members_as_percent_of_their_mean_size": 28.2}}}, {"quantity": "Ehrlich–Schwoebel barrier, by a hop, in eV", "methods_and_checks": ["Plane-wave PAW in the DFT code. Sites and paths were searched on a learned potential that was corrected to each member's first method, and were converged in every semilocal one, while any hybrid's values are single points. The steps lie only four to six rows apart, and wider terraces weren't tried. That, the slab's thinness and its k-mesh can each move a small value by a large part of itself. An Ehrlich–Schwoebel barrier is the descent's saddle less that of the terrace's hop. Against 5 measured barriers along steps, r²SCAN+rVV10's median error is 35% (0.27 eV), and against 10 measured Ehrlich–Schwoebel barriers it is 0.15 eV (120% of their mean size), with 0.68 eV the worst. PBEsol's are 39% and 136%, and RPBE's 30% and 98%. Always guessing the median measured value would err by 18% and 0.05 eV (44%), so both miss our marks. It was noticed afterwards that one measured descent probably counts from a trap at the step's brink. Counted so, r²SCAN+rVV10's median error falls to 0.10 eV (85%), which still misses. Real steps have kinks, at which descent can be easier."], "members": [{"member": "Ti(0001)", "note": "Its own record lists a doubt.", "PBEsol": 1.243, "RPBE": 1.135}, {"member": "Co(0001)", "RPBE": 0.836, "r²SCAN+rVV10": 1.109}, {"member": "fcc Co(111)", "RPBE": 0.837, "r²SCAN+rVV10": 1.154}, {"member": "Ni(111)", "note": "Its own record lists a doubt, and the adatom is only metastable on the surface.", "RPBE": 0.704, "r²SCAN+rVV10": 0.814}, {"member": "Cu(111)", "note": "Its own record lists a doubt, and the adatom is only metastable on the surface.", "r²SCAN+rVV10": 0.775, "PBEsol": 0.867, "RPBE": 0.664}, {"member": "Ru(0001)", "note": "Its own record lists a doubt.", "PBEsol": 0.263, "r²SCAN+rVV10": 0.336, "RPBE": 0.177}, {"member": "Rh(111)", "note": "Its own record lists a doubt, and the adatom is only metastable on the surface.", "PBEsol": 0.485, "r²SCAN+rVV10": 0.551, "RPBE": 0.395}, {"member": "Pd(111)", "note": "Its own record lists a doubt, and the adatom is only metastable on the surface.", "PBEsol": 0.792, "r²SCAN+rVV10": 0.787, "RPBE": 0.624}, {"member": "Ag(111)", "note": "Its own record lists a doubt, and the adatom is only metastable on the surface.", "r²SCAN+rVV10": 0.591, "PBEsol": 0.718, "RPBE": 0.494}, {"member": "Hf(0001)", "note": "Its own record lists a doubt, and the adatom is only metastable on the surface.", "PBEsol": 1.312, "r²SCAN+rVV10": 1.328, "RPBE": 1.361}, {"member": "Re(0001)", "r²SCAN+rVV10": 0.32, "PBEsol": 0.439, "RPBE": 0.27}, {"member": "Os(0001)", "note": "Its own record lists a doubt.", "r²SCAN+rVV10": -0.019, "PBEsol": -0.07, "RPBE": -0.21}, {"member": "Ir(111)", "note": "Its own record lists a doubt.", "r²SCAN+rVV10": 0.186, "PBEsol": 0.043, "RPBE": 0.018}, {"member": "Pt(111)", "note": "Its own record lists a doubt.", "PBEsol": 0.356, "r²SCAN+rVV10": 0.459, "RPBE": 0.285}, {"member": "Au(111)", "note": "Its own record lists a doubt, and the adatom is only metastable on the surface.", "r²SCAN+rVV10": 0.397, "PBEsol": 0.362, "RPBE": 0.128}], "agreement": {"margin": 0.02, "r²SCAN+rVV10 against RPBE": {"on_each_member's_sign": {"agree": 12, "disagree": 0, "too_close_to_tell": 2}, "on_each_pair's_order": {"agree": 85, "disagree": 2, "too_close_to_tell": 4}, "mean_difference": 0.158, "mean_absolute_difference_as_percent_of_the_mean_size": 32.4, "mean_absolute_difference_in_changes_between_members_as_percent_of_their_mean_size": 22.2}, "PBEsol against RPBE": {"on_each_member's_sign": {"agree": 11, "disagree": 0, "too_close_to_tell": 1}, "on_each_pair's_order": {"agree": 63, "disagree": 1, "too_close_to_tell": 2}, "mean_difference": 0.122, "mean_absolute_difference_as_percent_of_the_mean_size": 27.2, "mean_absolute_difference_in_changes_between_members_as_percent_of_their_mean_size": 19.1}}}, {"quantity": "Ehrlich–Schwoebel barrier, by exchange, in eV", "methods_and_checks": ["Plane-wave PAW in the DFT code. Sites and paths were searched on a learned potential that was corrected to each member's first method, and were converged in every semilocal one, while any hybrid's values are single points. The steps lie only four to six rows apart, and wider terraces weren't tried. That, the slab's thinness and its k-mesh can each move a small value by a large part of itself. An Ehrlich–Schwoebel barrier is the descent's saddle less that of the terrace's hop. Against 5 measured barriers along steps, r²SCAN+rVV10's median error is 35% (0.27 eV), and against 10 measured Ehrlich–Schwoebel barriers it is 0.15 eV (120% of their mean size), with 0.68 eV the worst. PBEsol's are 39% and 136%, and RPBE's 30% and 98%. Always guessing the median measured value would err by 18% and 0.05 eV (44%), so both miss our marks. It was noticed afterwards that one measured descent probably counts from a trap at the step's brink. Counted so, r²SCAN+rVV10's median error falls to 0.10 eV (85%), which still misses. Real steps have kinks, at which descent can be easier."], "members": [{"member": "Ti(0001)", "note": "Its own record lists a doubt.", "PBEsol": -0.045, "RPBE": -0.034}, {"member": "Co(0001)", "RPBE": 0.013, "r²SCAN+rVV10": -0.198}, {"member": "fcc Co(111)", "RPBE": 0.11, "r²SCAN+rVV10": 0.215}, {"member": "Ni(111)", "note": "Its own record lists a doubt, and the adatom is only metastable on the surface.", "RPBE": 0.075, "r²SCAN+rVV10": 0.092}, {"member": "Cu(111)", "note": "Its own record lists a doubt, and the adatom is only metastable on the surface.", "r²SCAN+rVV10": 0.0, "PBEsol": -0.026, "RPBE": -0.084}, {"member": "Ru(0001)", "note": "Its own record lists a doubt.", "PBEsol": 0.246, "r²SCAN+rVV10": 0.24, "RPBE": 0.238}, {"member": "Rh(111)", "note": "Its own record lists a doubt, and the adatom is only metastable on the surface.", "PBEsol": 0.151, "r²SCAN+rVV10": 0.14, "RPBE": 0.124}, {"member": "Pd(111)", "note": "Its own record lists a doubt, and the adatom is only metastable on the surface.", "PBEsol": 0.067, "r²SCAN+rVV10": 0.151, "RPBE": 0.077}, {"member": "Ag(111)", "note": "Its own record lists a doubt, and the adatom is only metastable on the surface.", "r²SCAN+rVV10": 0.009, "PBEsol": -0.082, "RPBE": -0.07}, {"member": "Hf(0001)", "note": "Its own record lists a doubt, and the adatom is only metastable on the surface.", "PBEsol": -0.136, "r²SCAN+rVV10": -0.092, "RPBE": -0.016}, {"member": "Re(0001)", "r²SCAN+rVV10": 0.284, "PBEsol": 0.275, "RPBE": 0.346}, {"member": "Ir(111)", "note": "Its own record lists a doubt.", "r²SCAN+rVV10": 0.297, "PBEsol": 0.102, "RPBE": 0.214}, {"member": "Pt(111)", "note": "Its own record lists a doubt.", "PBEsol": -0.036, "r²SCAN+rVV10": 0.106, "RPBE": 0.055}, {"member": "Au(111)", "note": "Its own record lists a doubt, and the adatom is only metastable on the surface.", "r²SCAN+rVV10": -0.125, "PBEsol": -0.191, "RPBE": -0.174}], "agreement": {"margin": 0.02, "r²SCAN+rVV10 against RPBE": {"on_each_member's_sign": {"agree": 9, "disagree": 0, "too_close_to_tell": 4}, "on_each_pair's_order": {"agree": 65, "disagree": 7, "too_close_to_tell": 6}, "mean_difference": 0.0162, "mean_absolute_difference_as_percent_of_the_mean_size": 57.0, "mean_absolute_difference_in_changes_between_members_as_percent_of_their_mean_size": 56.2}, "PBEsol against RPBE": {"on_each_member's_sign": {"agree": 9, "disagree": 1, "too_close_to_tell": 1}, "on_each_pair's_order": {"agree": 47, "disagree": 3, "too_close_to_tell": 5}, "mean_difference": -0.0319, "mean_absolute_difference_as_percent_of_the_mean_size": 37.5, "mean_absolute_difference_in_changes_between_members_as_percent_of_their_mean_size": 36.3}}}]}